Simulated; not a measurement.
{"formula": "MnPtAuZn", "space_group": "P4mm", "property": "electric field gradients and quadrupole couplings", "method": {"name": "r²SCAN", "program": "dft", "known_error": "These runs use the DFT code's usual PAW data, as the ground state did."}, "notes": ["The gradients are for atoms at rest. Vzz is the tensor's principal value of largest size. A coupling is the size of eQVzz/h, for the isotope's tabulated quadrupole moment Q (Stone, IAEA, INDC(NDS)-0833, 2021).", "Spin–orbit coupling is left out, which can move the gradients at and beside Pt and Au. In our tests it moved some heavy elements' by next to nothing, and Bi's in Bi₂Se₃ by over half.", "We haven't compared a gradient at Pt with measurement, so the known error doesn't cover it.", "The gradients are those of the magnetic state, whose order, uneven filling of the orbitals or slight distortion can give a site a gradient or an asymmetry that the structure's symmetry forbids. Where it makes a site's atoms differ, the largest is given. An NQR line leaves out the hyperfine field of that order, which would split it.", "The remaining notes are on the crystal's structure and ground state.", "r²SCAN can give a metal moments that are too large, or that the real one lacks, and can choose the wrong order."], "caution": "Some of these results are doubtful; see the notes after them.", "structure": {"cell": {"a": 2.87, "c": 7.367}, "sites": [["Mn", "1a", 0, 0, 0], ["Pt", "1b", 0.5, 0.5, 0.2397], ["Au", "1b", 0.5, 0.5, 0.7324], ["Zn", "1a", 0, 0, 0.4741]], "relaxed_in": "r²SCAN", "starting_structure": "a calculated one from the Alexandria database"}, "values": {"sites": {"Mn": {"Vzz_1e21_V_per_m2": -0.98, "asymmetry": 0.0, "isotope": "55Mn", "quadrupole_coupling_size_MHz": 7.79, "highest_NQR_line_MHz": 2.34}, "Pt": {"Vzz_1e21_V_per_m2": 9.57, "asymmetry": 0.0}, "Au": {"Vzz_1e21_V_per_m2": 6.32, "asymmetry": 0.0, "Vzz_axis": "along c", "isotope": "197Au", "quadrupole_coupling_size_MHz": 83.7, "highest_NQR_line_MHz": 41.8}, "Zn": {"Vzz_1e21_V_per_m2": -1.25, "asymmetry": 0.0, "isotope": "67Zn", "quadrupole_coupling_size_MHz": 3.68, "highest_NQR_line_MHz": 1.1}}}, "ground_state": {"method": "r²SCAN", "program": "dft", "energy_above_hull_meV_per_atom": 8, "magnetic_order": "antiferromagnetic"}, "notes_on_the_results": {"notes": ["By Löwdin's projections in the DFT code, Au's d orbitals hold 9.74 electrons, and dxy + dx²−y² − (dxz + dyz)/2 − dz² is −0.01, with z along the axis of Vzz. These counts move charge from anions to cations, so they compare only between sites with like neighbours, and to about 0.03 electron. A positive imbalance makes Vzz more positive, but uneven p orbitals, which aren't counted, often outweigh it.", "The gradient at Pt is what is left of large parts that cancel.", "The gradient at Au is less sure than the known error says. Those of linear gold(I) were 11 to 38% too small, and those of square-planar gold(III) up to 1.9 mm/s off, most of all where the measured one is near zero.", "At Mn, Pt and Zn, a coarser mesh of k-points may change the gradient by up to a quarter, or by 0.04 × 10²¹ V/m² where it is small."]}, "run_times": {"this_property": ["r²SCAN single point with electric field gradients (8 atoms, 3,200 k-points, spin-polarised): 56 s on 16 vCPUs (Intel Xeon).", "r²SCAN single point with electric field gradients on a coarser k-mesh as a check (8 atoms, 1,728 k-points, spin-polarised): 3.8 min on 4 vCPUs (Intel Xeon).", "r²SCAN single point (8 atoms, 800 k-points, spin-polarised): 82 s on 4 vCPUs (AMD EPYC).", "Together these used 35 vCPU-minutes."]}}